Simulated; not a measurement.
{"formula": "KMgHgCl5", "space_group": "C2/c", "property": "Bader charges", "method": {"name": "r²SCAN+rVV10, with Bader's analysis of the density", "program": "our DFT code", "known_error": "In our tests on over 100 crystals, our DFT code's and VASP's mean charges of an element differed by 0.01 e in the median, and by about 0.3 e at most, in perchlorates, where our DFT code's match a calculation with all the electrons."}, "notes": ["Sites are numbered by element in the order of the structure's list, and are given only where an element's atoms differ by 0.05 e or more.", "A Bader charge is not an oxidation state: in a salt it's usually smaller, and in an alloy it also counts how the atoms share the space.", "Our own script averages the atoms' charges, and gives any maximum of the density on a bond between two like atoms of a non-metal or metalloid to those atoms.", "The values leave out spin–orbit coupling.", "The remaining notes are on the crystal's structure and ground state.", "The gap of a halide in r²SCAN+rVV10 is typically 25 to 35% too narrow, by our tests."], "structure": {"cell": {"a": 8.363, "b": 11.658, "c": 9.238, "beta": 109.48}, "sites": [["K", "4e", 0, 0.34, 0.25], ["Mg", "4a", 0, 0, 0], ["Hg", "4e", 0, 0.6782, 0.25], ["Cl", "4e", 0, 0.0691, 0.25], ["Cl", "8f", 0.1154, 0.1954, 0.5901], ["Cl", "8f", 0.1923, 0.4413, 0.9633]], "relaxed_in": "r²SCAN+rVV10", "starting_structure": "a calculated one from the Alexandria database"}, "values": {"mean_charges_e": {"K": 0.88, "Mg": 1.74, "Hg": 0.9, "Cl": -0.7}, "charges_of_unlike_sites_e": {"Cl1": -0.85, "Cl2": -0.67, "Cl3": -0.66}, "mean_basin_volumes_Å3": {"K": 21.8, "Mg": 5.6, "Hg": 24.6, "Cl": 32.0}}, "ground_state": {"method": "r²SCAN+rVV10", "program": "our DFT code", "energy_above_hull_meV_per_atom": 49, "magnetic_order": "none"}, "run_times": {"this_property": ["Our DFT code, r²SCAN+rVV10 single point with Bader charges (16 atoms, 100 k-points): 13 s on 16 vCPUs (AMD EPYC)."]}}